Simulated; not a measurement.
{"formula": "CaAgSb", "space_group": "Pnma", "property": "surface energy and band edges", "of": {"face": "(2 1 0)", "termination": "Sb, with Ca at 0.17 Å beneath it as cut"}, "method": {"name": "r²SCAN on a slab, with HSE06 for the band edges that are marked so", "program": "dft", "known_error": "In our tests on ten faces, ionisation energies were on average 0.4 eV off in HSE06 and 0.8 in r²SCAN, and up to 1.1 and 1.7 too low (MgO), and seven faces' affinities 0.3 and 0.4 eV off on average, and up to 0.9 and 1.2; the surface energy is untested."}, "notes": ["The slab is bare and stoichiometric. A learned potential (PET-OMat) chose its cut and starting positions, from which r²SCAN relaxed it, with its middle held. A reconstruction may have been missed.", "The values leave out spin–orbit coupling.", "The remaining notes are on the crystal's structure and ground state.", "A real form can lie above another if it is made at high pressure or temperature. DFT can also misrank two forms, as r²SCAN puts rutile above anatase, and hcp Co above bcc."], "caution": "The crystal's structure or ground state is in some doubt; see the notes after the results.", "values": {"surface_energy_J_per_m2": 0.59, "ionisation_energy_eV": 3.66, "electron_affinity_eV": 3.49, "ionisation_energy_hse06_eV": 3.78, "electron_affinity_hse06_eV": 3.36, "gap_at_face_eV": 0.18, "tensile_surface_stress_averaged_over_directions_N_per_m": 0.4, "outer_atoms_move_out_from_slab_middle_A": {"Sb": 0.13}}, "structure": {"cell": {"a": 7.713, "b": 4.586, "c": 8.47}, "sites": [["Ca", "4c", 0.0223, 0.25, 0.1932], ["Ag", "4c", 0.1382, 0.25, 0.5634], ["Sb", "4c", 0.2566, 0.25, 0.8847]], "relaxed_in": "r²SCAN", "starting_structure": "a measured one from the Crystallography Open Database", "slab": {"atoms": 72, "thickness_A": 17.7, "surface_cell": {"a": 8.47, "b": 11.98, "gamma": 90.0}}}, "ground_state": {"method": "r²SCAN", "program": "dft", "energy_above_hull_meV_per_atom": 7, "magnetic_order": "none"}, "notes_on_the_results": {"notes": ["The cut breaks 7.9 Ag–Sb (2.87 to 2.98 Å) and 7.9 Ca–Sb (3.21 to 3.29 Å) bonds per nm², besides 11.8 Ca–Ag (3.32 to 3.67 Å) and 2.0 Ag–Ag (3.31 Å) contacts, for the two new faces together.", "The remaining notes are on the crystal's structure and ground state.", "The crystal lies 7 meV per atom above another structure of this formula, one built by analogy with a form of CaAgAs, in space group P-62m.", "In r²SCAN, a gap as narrow as this crystal's is often half the real one, or less."]}, "run_times": {"this_property": ["The learned potential PET-OMat, first guess at the structure, which DFT may not use (12 atoms): 8 s on 4 vCPUs (AMD EPYC).", "The learned potential PET-OMat, screening and relaxations of candidate slabs, 3 runs (at most 128 atoms): from 47 s (1 face) to 4.2 min (13 faces) on 16 vCPUs, summing to 6.0 min.", "r²SCAN relaxation in a fixed cell, 7 runs (cell with vacuum): from 19 s (24 atoms, 15 k-points, 4 steps) to 69 s (72 atoms, 6 k-points, 4 steps) on 16 vCPUs (AMD EPYC), summing to 5.0 min.", "r²SCAN single point, 8 runs: from 23 s (24 atoms, 28 k-points, cell with vacuum) to 64 s (72 atoms, 12 k-points, cell with vacuum) on 16 vCPUs (AMD EPYC), summing to 5.0 min.", "r²SCAN single point, 4 runs: from 23 s (12 atoms, 140 k-points) to 32 s (24 atoms, 10 k-points, cell with vacuum) on 4 vCPUs (AMD EPYC), summing to 1.8 min.", "r²SCAN single point with band energies, 3 runs (cell with vacuum): from 39 s (36 atoms, 28 k-points, bands at 22 k-points) to 3.2 min (72 atoms, 12 k-points, bands at 14 k-points) on 16 vCPUs (AMD EPYC), summing to 5.7 min.", "r²SCAN single point with band energies, 2 runs (12 atoms, bands at 1 k-point): 14 s (54 k-points) and 19 s (72 k-points) on 4 vCPUs (AMD EPYC).", "HSE06 single point with band energies, 4 runs (12 atoms, 54 k-points): from 38 s (bands at 4 k-points) to 57 s (bands at 7 k-points) on 16 vCPUs (AMD EPYC), summing to 2.9 min.", "HSE06 single point (48 atoms, 4 k-points, cell with vacuum): 32 min on 32 vCPUs (AMD EPYC).", "HSE06 single point, 2 runs (24 atoms, cell with vacuum): 8.5 min (8 k-points) and 12 min (10 k-points) on 16 vCPUs (AMD EPYC).", "Together these used 29 vCPU-hours.", "These runs were for 3 cuts of its faces together."]}}